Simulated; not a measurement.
{"formula": "CsMnS2", "space_group": "C2/m", "property": "magnetocrystalline anisotropy and orbital moments", "method": {"name": "r²SCAN with spin–orbit coupling, in the projected form, by second variation", "program": "dft", "known_error": "Our tests hardly cover such a crystal, and so don't give its error. r²SCAN has no unique form for spins that can tilt. On 60 random magnets with small cells, in the DFT code but with older PAW data and coarser k-meshes, the spin–orbit part in its multicollinear form, which we trust less, differed from the projected form's by a median of 21%, and had the other sign for 6. In the projected form, second variation came within 10% of self-consistent runs for 56 of the 58 of those that had both."}, "notes": ["None of the insulators with first-row d³ or high-spin d⁵ ions that we set against measurement had a measured anisotropy over 0.3 meV per magnetic atom. Where the calculated one was larger, PBE and r²SCAN have differed by as much as a factor of two or three.", "The remaining notes are on the crystal's structure and ground state.", "Without a U, the gap in r²SCAN+rVV10 of a compound with moments on an open d shell can be several times too narrow.", "r²SCAN+rVV10 can choose the wrong magnetic order, or give one to a crystal that really has none."], "caution": "Some of these results are doubtful; see the notes after them.", "structure": {"cell": {"a": 12.631, "b": 5.74, "c": 7.078, "beta": 114.06}, "sites": [["Cs", "4i", 0.1717, 0, 0.6639], ["Mn", "4g", 0, 0.2524, 0], ["S", "4i", 0.1467, 0, 0.1528], ["S", "4i", 0.4686, 0, 0.7366]], "relaxed_in": "r²SCAN+rVV10", "starting_structure": "a guess, made by putting other elements into another crystal's structure, and relaxing or resizing it with learned potentials"}, "values": {"anisotropy_constant_MJ_per_m3": 0.74, "anisotropy_energy_meV_per_magnetic_atom": 0.54, "easy_axis": "[1 0 −0.88]", "hard_axis": "b", "direction_is_clear_of_the_known_error": null, "orbital_moments_μB": {"spins along [1 0 −0.88]": {"Mn": -0.003}, "spins along [0.42 0 1]": {"Mn": 0.008}}}, "ground_state": {"method": "r²SCAN+rVV10", "program": "dft", "energy_above_hull_meV_per_atom": 41, "magnetic_order": "antiferromagnetic"}, "notes_on_the_results": {"notes": ["In the calculated order, spins are opposed in all of the Mn–Mn pairs at 2.84 Å and in all at 2.90 Å. The real crystal's pattern can be another.", "These values may be far off, even in sign, since it is an insulator whose Mn has 4 of one spin's d orbitals, and none of the other's, over 80% full.", "Spin–orbit coupling is added to the collinear state by second variation. In r²SCAN the spin moments within atomic spheres are Mn ±3.19 μB. Without spin–orbit coupling, and on a rough k-mesh, the gap is about 0.5 eV.", "The easiest direction comes out as [1 0 −0.88]. Spins along [0.42 0 1] cost 0.54 meV per magnetic atom more, and along b, the hardest, 0.58. The barrier between the first two is K = 0.74 MJ/m³.", "In meV per magnetic atom, the energy along [0.42 0 1] less that along [1 0 −0.88] is made of +0.54 from spin–orbit coupling in second variation and +0.00 from the dipolar fields between the atoms (without a sample's shape). Half the change in each element's spin–orbit energy is Cs −0.01, Mn +0.54, S +0.00. That splits what two elements cause together equally between them, and would add up to the first part if second order were exact.", "Orbital moments are means over a site's atoms, projected on orthogonalised (Löwdin) atomic orbitals, in second variation, and positive where parallel to the atom's spin.", "The dipolar part is summed over the spin density of the run without spin–orbit coupling. It leaves out each atom's field on itself, taking an atom to be all the points that lie nearest to it. With touching spheres as the atoms, it would be +0.01 meV per magnetic atom, in place of +0.00.", "In its projected form, r²SCAN sees the spin density only along the direction that is being tested, so a tilt of the spins away from that direction has no exchange field.", "The finest k-mesh has 400 points, with a smearing of 0.05 eV. The directions are compared by their free energies at that smearing. The PAW data and the cutoff, of 528 eV, are the defaults of the DFT code.", "The anisotropy is for 0 K, and includes the dipolar energy. We haven't tested the orbital moments against measurements. The anisotropy belongs to the distorted crystal, and can be quite different in space group Immm, with which the relaxation began.", "The remaining notes are on the crystal's structure and ground state.", "The crystal's relaxation began in space group Immm with 8 atoms in the primitive cell, and didn't keep that symmetry.", "Against the structure on which the magnetic orders were first compared, the lowest one's relaxation strains the crystal by up to 9.9% and shifts atoms by up to 0.38 Å."]}, "run_times": {"this_property": ["r²SCAN single point (16 atoms, 50 k-points, spin-polarised): 33 s on 4 vCPUs (Intel Xeon).", "NumPy and SciPy, dipolar sum over the spin density: 10 s on 4 vCPUs (Intel Xeon).", "r²SCAN single point with force-theorem magnetic anisotropy, continued from the converged state, 2 runs (16 atoms, 50 k-points, spin-polarised): 2.0 min and 5.9 min (400-point k-mesh for the non-self-consistent bands) on 4 vCPUs (Intel Xeon).", "Together these used 35 vCPU-minutes."]}}